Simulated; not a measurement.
{"formula": "SrGdAgSe2S", "space_group": "Cmcm", "property": "orbital make-up of the electronic states", "method": {"name": "r²SCAN+rVV10, with Löwdin's projections of the states", "program": "our DFT code", "known_error": "In our tests on 61 crystals, our DFT code and VASP agreed within 0.05 eV on a centre and 1 point on a share nine times in ten, but another choice of orbitals often changes a share by 10 to 60% of itself, and typically moves a centre by 0.1 eV, or by 0.3 for an early metal's d and 0.7 for a metal's p."}, "notes": ["Our DFT code projects the states on free atoms' orbitals, made orthogonal by Löwdin's method, and our own script averages over energy, so counts and shares are approximate.", "A shell's centre is the mean energy of the middle 80% of its filled states, over all its element's atoms, and its marks are the means around their 10% and 90% points. Its count includes its share of the bonds, so a formally empty shell has one too.", "r²SCAN puts Gd's filled 4f states about 3 eV too high, and its empty ones too low.", "Energies are from the valence-band top, and states are counted down to −12 eV, or −17 for Gd 5d, Se 4p and S 3p. A shell may have gaps between its marks, so its centre is a mean and needn't be a level. Weight in a distant band can pull a mark far out, and the centre too.", "The shares of the highest filled and the lowest empty state are means over any states that are degenerate with them. Those within 0.3 eV can differ, since a flatter band nearby can outweigh that state.", "The rest of the states lies in shells that aren't named, such as most elements' outer s, or in no orbital, as between the atoms. Most metals' empty p shells aren't projected on, so their neighbours' counts and shares take in part of that weight.", "The empty d shell of Sr is projected on for the shares, and not for the counts.", "The d shells of Sr and Gd are wide enough to take in part of the neighbours' states, so their weight in the filled states can be too high.", "These states are calculated without spin–orbit coupling, which would split Gd 4f and Se 4p.", "The remaining notes are on the crystal's structure and ground state.", "The gap in r²SCAN+rVV10 is typically 20 to 30% too narrow, by our tests.", "r²SCAN+rVV10 can choose the wrong magnetic order, or give one to a crystal that really has none."], "values": {"filled_shells": {"Ag 4d": {"electrons_per_atom": 9.7, "centre_eV": -3.99, "lower_mark_eV": -4.9, "upper_mark_eV": -1.6}, "Gd 5d": {"electrons_per_atom": 1.9, "centre_eV": null, "lower_mark_eV": null, "upper_mark_eV": -1.1}, "Gd 4f": {"electrons_per_atom": 7.1, "centre_eV": -4.74, "lower_mark_eV": -4.9, "upper_mark_eV": -4.6}, "Se 4p": {"electrons_per_atom": 4.9, "centre_eV": -2.02, "lower_mark_eV": -4.1, "upper_mark_eV": -0.6}, "S 3p": {"electrons_per_atom": 5.0, "centre_eV": -2.83, "lower_mark_eV": -4.9, "upper_mark_eV": -0.9}}, "shares_within_0.3_eV_of_the_valence_band_top_percent": {"Se 4p": 55, "S 3p": 22, "Ag 4d": 13, "Gd 5d": 3, "Gd 4f": 3, "Sr 4d": 1, "the rest": 3}, "shares_within_0.3_eV_of_the_conduction_band_bottom_percent": {"Gd 5d": 50, "Sr 4d": 18, "Gd 4f": 17, "Se 4p": 5, "Ag 4d": 2, "S 3p": 2, "the rest": 6}, "shares_of_the_highest_filled_state_percent": {"Se 4p": 53, "S 3p": 28, "Ag 4d": 14, "Gd 4f": 3, "the rest": 1}, "shares_of_the_lowest_empty_state_percent": {"Gd 5d": 58, "Sr 4d": 24, "Se 4p": 4, "Ag 4d": 4, "S 3p": 2, "the rest": 7}}, "structure": {"cell": {"a": 4.16, "b": 13.578, "c": 10.404}, "sites": [["Ag", "4c", 0, 0.4757, 0.25], ["Sr", "4c", 0, 0.7429, 0.25], ["Gd", "4a", 0, 0, 0], ["Se", "8f", 0, 0.3554, 0.0556], ["S", "4c", 0, 0.0836, 0.25]], "relaxed_in": "r²SCAN+rVV10", "starting_structure": "a calculated one from the Open Quantum Materials Database"}, "ground_state": {"method": "r²SCAN+rVV10", "program": "our DFT code", "energy_above_hull_meV_per_atom": 7, "magnetic_order": "antiferromagnetic"}, "notes_on_the_results": {"notes": ["Part of Gd 5d lies far down, among the s bands, which pull its lower mark down to −11.1 eV, and can pull its centre too, which comes out at −3.33 eV, so neither is given as a value."]}, "run_times": {"this_property": ["Our DFT code, r²SCAN+rVV10 single point with density of states, 2 runs (24 atoms, 48 k-points, 336-point k-mesh for the density of states, spin-polarised): 4.7 to 5.1 min each on 16 vCPUs (Intel Xeon).", "Of these, the runs added for the analysis of the shells (methods run: r²SCAN+rVV10) used 75 vCPU-minutes.", "Of these, the runs added for the analysis of the band edges (methods run: r²SCAN+rVV10) used 81 vCPU-minutes.", "A calculation may also rest on runs that weren't added for it."]}}